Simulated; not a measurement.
{"formula": "Ca3HgBr8", "space_group": "R-3m", "property": "one free layer's structure and bands, and the energy to peel it off the crystal", "method": {"name": "r²SCAN+rVV10, with HSE06 for the gap that is marked so", "program": "dft", "known_error": "In our tests its exfoliation energies lay within the wide scatter of measurements for three crystals and 35% under the one measurement for a fourth, the gaps of 11 monolayers were on average a fifth narrower than tunnelling spectra give on a substrate (which itself narrows them), and the ionisation energies of three dichalcogenides were within 0.15 eV of the usual values on a substrate, so that with the narrow gaps their affinities came out 0.4 to 0.6 eV too large, while wide-gap BN's ionisation energy was 1.5 eV too small. Those tests were all without HSE06."}, "notes": ["The layer's other figures leave out spin–orbit coupling.", "The shortest contact between the crystal's layers is Br–Br.", "The layer was relaxed with about 14 Å of vacuum between its images, keeping its symmetry, and wasn't tested for distortions or unstable vibrations. Its cell is converged to about 0.3% by its stress, with any steps made between relaxations in fixed cells.", "The space group and the ground state are the bulk crystal's, as are the sizes of the errors in the later notes, though their warnings about the method hold for the layer too.", "The remaining notes are on the crystal's structure and ground state.", "The gap of a halide in r²SCAN+rVV10 is typically 25 to 35% too narrow, by our tests."], "caution": "Some of these results are doubtful; see the notes after them.", "values": {"exfoliation_energy_meV_per_Å2": 10.7, "exfoliation_energy_meV_per_atom": 54, "layer_band_gap_eV": 2.59, "layer_gap_is_direct": null, "layer_least_direct_gap_eV": 2.65, "layer_least_direct_gap_at": "Γ", "layer_band_gap_hse06_eV": 3.3, "layer_band_gap_with_spin_orbit_eV": 2.55, "layer_ionisation_energy_eV": 7.53, "layer_electron_affinity_eV": 4.95, "layer_magnetic_order": "none", "layer_thickness_between_outermost_nuclei_Å": 3.18, "layer_strain_when_freed_percent": -0.3, "layer_spacing_in_the_crystal_Å": 6.28, "shortest_contact_between_layers_Å": 3.92}, "structure": {"free_layer": {"layer_group_in_its_standard_setting": "p-3m1", "cell": {"a": 8.317, "b": 8.317, "gamma": 120.0}, "columns": ["element", "x", "y", "height_Å"], "atoms": [["Ca", 0.0, 0.5, 0.0], ["Ca", 0.5, 0.0, 0.0], ["Ca", 0.5, 0.5, 0.0], ["Hg", 0.0, 0.0, 0.0], ["Br", 0.1638, 0.3275, -1.591], ["Br", 0.1638, 0.8362, -1.591], ["Br", 0.6725, 0.8362, -1.591], ["Br", 0.6667, 0.3333, -1.586], ["Br", 0.3333, 0.6667, 1.586], ["Br", 0.3275, 0.1638, 1.591], ["Br", 0.8362, 0.1638, 1.591], ["Br", 0.8362, 0.6725, 1.591]], "relaxed_in": "r²SCAN+rVV10"}, "bulk_crystal": {"cell": {"a": 8.34, "c": 18.828}, "sites": [["Ca", "9d", 0.5, 0, 0.5], ["Hg", "3b", 0, 0, 0.5], ["Br", "6c", 0, 0, 0.25], ["Br", "18h", 0.1637, 0.8363, 0.584]], "relaxed_in": "r²SCAN+rVV10", "starting_structure": "a calculated one from the Alexandria database"}}, "ground_state": {"method": "r²SCAN+rVV10", "program": "dft", "energy_above_hull_meV_per_atom": 17, "magnetic_order": "none"}, "notes_on_the_results": {"notes": ["The layer's gap comes out indirect, with its valence top at M and its conduction bottom at Γ, but by under 0.1 eV, too little for the method to settle.", "In HSE06, by the DFT code, at the same positions and without spin–orbit coupling, the layer's gap is 3.30 eV, direct or nearly so. The crystal's gap in HSE06 is 2.83 eV.", "In the DFT code's r²SCAN+rVV10, the layer's gap is 2.55 eV with spin–orbit coupling and 2.59 eV without.", "The remaining notes are on the crystal's structure and ground state.", "The crystal's relaxation began in space group C2/m with 12 atoms in the primitive cell, and ended within 0.03 Å of the higher symmetry of space group R-3m."]}, "run_times": {"this_property": ["r²SCAN+rVV10 single point, 8 runs (12 atoms): from 15 s (45 k-points) to 23 s (9 k-points, cell with vacuum) on 4 vCPUs (Intel Xeon), summing to 2.6 min.", "r²SCAN+rVV10 single point, 2 runs (12 atoms, 45 k-points): 3 to 6 s each on 16 vCPUs.", "r²SCAN+rVV10 relaxation in a fixed cell, 3 runs (12 atoms, 9 k-points, cell with vacuum, 4 steps): 22 to 29 s each on 4 vCPUs (Intel Xeon), summing to 75 s.", "r²SCAN+rVV10 single point with band energies, 4 runs (12 atoms, 9 k-points, cell with vacuum): from 13 s (bands at 70 k-points) to 49 s (bands at 44 k-points) on 16 vCPUs, summing to 2.0 min.", "HSE06 single point with band energies (12 atoms, 9 k-points, bands at 2 k-points, cell with vacuum): 40 s on 32 vCPUs (Intel Xeon).", "HSE06 single point with band energies (12 atoms, 3×3×3 k-mesh, bands at 2 k-points): 28 s on 16 vCPUs (Intel Xeon).", "r²SCAN+rVV10+SOC single point with band energies (12 atoms, 9 k-points, bands at 10 k-points, cell with vacuum): 23 s on 16 vCPUs (Intel Xeon).", "Together these used 84 vCPU-minutes."]}}